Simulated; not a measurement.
{"material": "bilayer HfSiTe", "family": "van der Waals bilayers", "design": {"layer": "HfSiTe"}, "joint": "bilayer HfSiTe", "method": "Two layers in vacuum, at 0 K, with their atoms and lattice relaxed in r²SCAN+rVV10 (PAW, 500 eV, and 700 eV for the lattice). They are also pressed up to 1.2 Å closer and relaxed again, and the lower minimum is kept. Stiffnesses are those between the layers' centres of mass, with each plane of atoms free to move as a whole, and that for shear is the mean of two directions. The parted layers keep the joint's lattice. Where a crystal has two unlike gaps that alternate, only one is calculated. Band gaps are found on a k-mesh, where any spin–orbit shift is r²SCAN's, and any shift to HSE06 is interpolated from a mesh that may be coarser. Energies and forces have no spin–orbit coupling or dipole correction. No other stacking, magnetic order or charge-density wave is sought.", "check_against_measurements": {"summary": "Against the shear modes of few-layer graphene, hBN and 18 stacks of chalcogenides, measured by Raman scattering or pump and probe, the mean shear stiffness was 38% off in a change between two of them, and it met the check's bar only without Bi₂Te₃ (Zhao et al., 2014), which had been set aside beforehand. It was too low in every case, and by 26 to 62% in the tellurides, among them MnBi₂Te₄ (Bartram et al., 2022), the only magnet or ternary, and one crystal's softer direction was threefold off (Froehlicher et al., 2017). Against breathing modes the normal stiffness was too low in 17 of 20 crystals, and most of its error is from Bi₂Te₃ and MnBi₂Te₄, whose measurements others contradict. The gap was 0.15 Å wider on average than 26 bulk crystals' (Crystallography Open Database), or 0.08 Å without the four whose outermost atoms are pnictogens. The work of separation missed its bar, and at 0.19 J/m² off in a change did no better than predicting none.", "properties": {"shear stiffness": {"bar": "met", "least_change_taken_as_resolved": "40%"}, "normal stiffness": {"bar": "missed, with an error in a change of 76% on all 20 crystals, against a bar of 28%, and 104% for predicting no change", "least_change_taken_as_resolved": "80%"}, "gap between the layers": {"bar": "missed, with an error in a change of 0.33 Å, against a bar of 0.15, and 0.64 for predicting no change", "least_change_taken_as_resolved": "0.35 Å"}}, "failed": {"work of separation": "an error in a change of 0.19 J/m², against a bar of 0.10 and 0.19 for predicting no change"}}, "start": "The layers began as they lie in a library's structure of the crystal, which a learned potential had relaxed. Their gap began at 3.54 Å. Once relaxed, they were pressed 1.2 Å closer and relaxed again, which led to the same energy, within 0.002 J/m².", "spins": "The calculation has no spin polarisation.", "k_mesh": [15, 15], "values": {"normal_stiffness_GPa_per_nm": 44.8, "breathing_mode_per_cm": 17.3, "breathing_mode_share_of_rigid_motion": 0.99, "shear_stiffness_GPa_per_nm": 30.7, "shear_modes_per_cm": [14.4, 14.4], "gap_between_outermost_nuclei_angstrom": 3.091, "nearest_atoms": "Te–Te", "nearest_distance_angstrom": 4.02, "work_of_separation_J_per_m2": 0.438, "rigid_pull_angstrom_and_J_per_m2": [[-0.3585, 0.0476], [-0.1785, 0.0104], [0.0015, 0.0], [0.1815, 0.0083], [0.3615, 0.0291], [0.5415, 0.0574], [0.7215, 0.0896], [0.9015, 0.1229], [1.0815, 0.1555]], "one_layer_as_it_lies_in_the_joint": {"method": "r²SCAN+rVV10 without spin–orbit coupling", "band_gap_eV": 0}, "bilayer": {"method": "r²SCAN+rVV10 without spin–orbit coupling", "band_gap_eV": 0}}, "structure_before_relaxing": {"lattice_angstrom": [[3.6592, 0.0, 0.0], [0.0, 3.6592, 0.0], [0.0, 0.0, 32.4]], "symbols": ["Hf", "Si", "Si", "Te", "Hf", "Te", "Hf", "Si", "Si", "Te", "Hf", "Te"], "positions_angstrom": [[0.0, 1.83, 8.824], [0.0, 0.0, 10.929], [1.83, 1.83, 10.929], [1.83, 0.0, 7.427], [1.83, 0.0, 13.034], [0.0, 1.83, 14.432], [0.0, 1.83, 19.366], [0.0, 0.0, 21.471], [1.83, 1.83, 21.471], [1.83, 0.0, 17.968], [1.83, 0.0, 23.576], [0.0, 1.83, 24.973]], "layer": [0, 0, 0, 0, 0, 0, 1, 1, 1, 1, 1, 1]}, "structure": {"lattice_angstrom": [[3.6405, 0.0, 0.0], [0.0, 3.6405, 0.0], [0.0, 0.0, 32.4]], "symbols": ["Hf", "Si", "Si", "Te", "Hf", "Te", "Hf", "Si", "Si", "Te", "Hf", "Te"], "positions_angstrom": [[0.0, 1.82, 9.093], [0.0, 0.0, 11.185], [1.82, 1.82, 11.185], [1.82, 0.0, 7.698], [1.82, 0.0, 13.28], [0.0, 1.82, 14.654], [0.0, 1.82, 19.119], [0.0, 0.0, 21.213], [1.82, 1.82, 21.213], [1.82, 0.0, 17.745], [1.82, 0.0, 23.305], [0.0, 1.82, 24.701]], "layer": [0, 0, 0, 0, 0, 0, 1, 1, 1, 1, 1, 1]}, "run_times": ["r²SCAN+rVV10 relaxation of the lattice in the DFT code, 2 runs (12 atoms): 132 to 138 s each on 16 vCPUs (AMD EPYC, Intel Xeon).", "r²SCAN+rVV10 relaxation (12 atoms): 27 s on 16 vCPUs (AMD EPYC).", "r²SCAN+rVV10 relaxation, 2 runs (6 atoms): 34 s each on 4 vCPUs (AMD EPYC).", "r²SCAN+rVV10 single points, 7 runs (12 atoms): 13 to 463 s each on 16 vCPUs (AMD EPYC, Intel Xeon).", "r²SCAN+rVV10 band edges, 2 runs (6 to 12 atoms): 15 to 29 s each on 16 vCPUs (AMD EPYC, Intel Xeon)."]}